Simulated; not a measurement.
{"formula": "WS2", "space_group": "P6_3/mmc", "property": "point defect", "of": {"defect": "Mo on W's site"}, "method": {"name": "r²SCAN+rVV10 supercell at one k-point, searched from several starting structures in PBEsol, corrected for its size, and set against HSE06's band edges", "program": "VASP 6.6.1, with our DFT code for the band edges and the permittivity, and pydefect 0.10.1 for the correction", "known_error": "This sort of defect wasn't checked systematically, but donors' levels deeper than 0.1 eV were 0.4 eV from measured ones on average, and anion vacancies' 0.6 eV; formation energies were 0.5 eV off for Schottky and Frenkel pairs, nearly all in halides, and a like calculation of neutral oxygen vacancies was 0.8 eV off."}, "notes": ["Charges from +2 to −2 were calculated, in a supercell of 54 atoms whose images lie 9.5 Å apart. There, at one mean-value k-point, away from Γ, VASP relaxed 15 defect structures with PBEsol, and then, with r²SCAN+rVV10, the best at each charge that the defect held. A relaxation stops, often at its first step in the second functional, once it is predicted to gain under 4 meV more in the first or 8 meV in the second, and that gain is counted. One that runs out of steps may have up to 50 meV left. The size correction (after Kumagai and Oba) uses a static permittivity of 5.2 to 13.2 by axis.", "Where Mo has a partly filled d or f shell, its levels are less sure, since r²SCAN misplaces such a shell.", "The remaining notes are on the crystal's structure and ground state.", "A crystal with this formula and space group has been made, but this one began from another, predicted structure, and needn't have the same arrangement of atoms.", "The gap in r²SCAN+rVV10 is typically 20 to 30% too narrow, by our tests."], "caution": "Some of these results are doubtful; see the notes after them.", "values": {"host_band_gap_eV": 1.66, "stable_charges": [0], "transition_levels": [], "formation_energy_with_fermi_level_at_valence_band_top_eV": {"0": -0.03, "-1": 1.91}, "formation_energy_with_fermi_level_in_mid_gap_eV": -0.03, "growth_for_these_energies": {"favours_the_defect": "most", "chemical_potentials_from_elements_at_0_K_eV": {"Mo": -0.26, "W": 0.0}, "in_equilibrium_with": ["solid WMoS₄ from the Materials Project"]}}, "structure": {"cell": {"a": 3.173, "c": 12.623}, "sites": [["W", "2b", 0, 0, 0.25], ["S", "4f", "1/3", "2/3", 0.1263]], "relaxed_in": "r²SCAN+rVV10", "starting_structure": "a calculated one from the Open Quantum Materials Database"}, "ground_state": {"method": "r²SCAN+rVV10", "program": "our DFT code", "energy_above_hull_meV_per_atom": 6, "magnetic_order": "none"}, "notes_on_the_results": {"notes": ["Aligned by the mean electrostatic potential, HSE06's valence-band top lies 0.23 eV below r²SCAN+rVV10's, and its conduction-band bottom 0.19 eV above r²SCAN+rVV10's, whose gap is 1.23 eV with the supercell's settings. These values leave out spin–orbit coupling, which narrows the ground state's gap by 0.06 eV. Unless it is said below, a deep level stays put while those edges move, so its depth changes by that edge's shift.", "The defect is neutral at every Fermi level, with no level in the gap. No negative state was found to be stable in the gap (though the crossing (0/−1) lies only 0.27 eV inside the conduction band).", "At a charge of 0, it has 6 S at 2.40 Å, where W had 6 S at 2.41 Å.", "When neutral it costs about nothing, so it mixes freely with the host.", "At a charge of −1, where it isn't stable, the last carriers may be the band's own, which only so small a cell holds near the defect. Only the nearest neighbours are listed, so longer bonds may be left out.", "The remaining notes are on the crystal's structure and ground state.", "The crystal lies 6 meV per atom above another structure of this formula, a measured one (COD 9012191) in space group P6_3/mmc too but with its atoms arranged differently."]}, "run_times": {"this_property": ["Our DFT code, r²SCAN single point, 2 runs (6 atoms): 3 s (98 k-points) and 4 s (432 k-points) on 4 vCPUs (AMD EPYC).", "Our DFT code, r²SCAN single point with band energies, 4 runs (6 atoms): from 3 s (98 k-points, bands at 14 k-points) to 6 s (243 k-points, bands at 4 k-points) on 4 vCPUs (AMD EPYC), summing to 19 s.", "Our DFT code, HSE06 single point with band energies (6 atoms, 243 k-points, bands at 4 k-points): 52 s on 16 vCPUs (AMD EPYC).", "Our DFT code, r²SCAN DFPT Γ-point phonons, permittivity and Born charges with their ground state (6 atoms, 243 k-points, further k-points of its own for the field's response): 17 s on 16 vCPUs (AMD EPYC).", "pydefect, finite-size charge corrections, 11 runs: 2 to 3 s each on 4 vCPUs, summing to 29 s.", "Its runs, timed or not, include those on the perfect crystal, and any on an element, but not those behind its hull of competing phases."]}}